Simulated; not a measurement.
{"title": "HBr breaking its H–Br bond, on bare CoSi₂(111), ending in a Si–Co–Si trilayer", "sort": "an etchant's dissociation", "process": "chemical etching, by neutral molecules or atoms in a vacuum, with no ions, light or solvent", "equation": "the surface + HBr(g) → Br (on 1 Co and 1 Si) + H (on 1 Co and 1 Si)", "notation": "A star marks an atom that is bound to the rest of the solid, a dot a dangling bond, and (g) one molecule or atom in the gas.", "surface": "bare CoSi₂(111), ending in a Si–Co–Si trilayer.", "molecules": ["HBr, hydrogen bromide"], "series": [{"series": "A molecule breaks one of its bonds on a bare surface (the surface: bare CoSi₂(111), ending in a Si–Co–Si trilayer)", "what_changes": "the etchant", "here": "HBr"}, {"series": "A molecule breaks one of its bonds on a bare surface (the etchant: HBr)", "what_changes": "the surface and its site", "here": "bare CoSi₂(111), ending in a Si–Co–Si trilayer"}], "method": {"slab": "The slab was cut from the bulk crystal, with 3 Si–Co–Si trilayers. The lowest is held at the bulk's places. For this record DFT relaxed all but the 27 held atoms of the slab's 81 (Co₂₇Si₅₄), in a periodic cell of 11.26 by 11.26 Å at 120° (1.10 nm²) that is 22.5 Å high.", "dft": "Plane-wave PAW DFT, with a cutoff of 510 eV (around which the plane waves fade out), a 3×3 mesh of k-points shifted from Γ by 0.5 and 0.5 of a step, Gaussian smearing of 0.2 eV and a dipole correction. Each gas is one molecule in a box, at the same cutoff. Structures were converged on r²SCAN+rVV10's own forces, to 0.03 eV/Å unless a doubt says otherwise, by our optimiser, in which a learned potential only chooses the next point. Each energy is then a single point with a search for lower electronic states, magnetic ones included. The values in rev-vdW-DF2 and RPBE are such single points on r²SCAN+rVV10's structures, and not those methods' own minima or saddles. RPBE has no dispersion term, so can put a state that dispersion binds, as it does a large adsorbed molecule, far too high.", "search": "Paths were searched with the potential PET-MAD (PET-MAD-S 1.6, learned from r²SCAN without spin), with D3(BJ) added. From 4 choices of reacting atoms it relaxed 98 poses with the bonds half made, tried to climb from 8 of them to saddles, and drove the bonds from 10 other starts, and found 12 paths, repeats included. The choices were of these sorts: with Br drawn to Co and H to Si; with Br drawn to Si and H to Co; with Br drawn to Si and H to Si; with Br drawn to Co and H to Co. 4 of the lowest paths were then tried in DFT. The record gives one that runs downhill from the gas if there is one, and otherwise the lowest, preferring those without side reactions. Each saddle has a negative curvature in DFT, and was followed down on both sides. A lower path, or another reaction altogether, may exist. Any barrier between the gas and the path's start wasn't searched for in DFT. Beside those counts, a second search from 27 new starts, with another learned potential, offered DFT no further path. The lowest product was sought from poses of the whole gas, and then by 397 relaxations in another learned potential, with the fragments set down at random sites or as in like cases' products. DFT relaxed 4 of the forms that those searches gave. The times that are listed leave out those searches' runs on the potentials.", "zero_point_terms": "They are harmonic, from the vibrations of 9 atoms at and around the reacting bonds, with all the others held.", "warnings": "The optimiser's points go through the program's interface for dynamics, which can warn of a trajectory's energy whenever the search jumps to an unrelated structure. A real change of electronic state at a given structure shows against its single point, and is then listed as a doubt."}, "known_errors": ["This sort of step hasn't been checked against measurements. Where 17 saddles from the same search were set against experiments, mostly for small molecules on silicon and metals, r²SCAN+rVV10's energy from the gas was off by 0.38 eV on average (70% of their mean size), and too low in 16. In a related check of 14 measured bonds of H, O, Cl and I atoms to metals, r²SCAN+rVV10 overbound by a mean 12% (28% in the four with a halogen), where RPBE erred by 5%.", "In a random 44 steps with a whole barrier, a harder search from another seed moved that by a mean 0.04 eV (3%), and lowered no highest saddle by over 0.05 eV, but in two it found only a barrier 0.3 or 0.5 eV (5 or 48%) higher. Of eight with a partial or stray path, it lowered one by 1.05 eV (75% of those barriers' mean). Of 11 with no barrier, it gave a saddle in one. ", "Energies are electronic ones, extrapolated to no smearing, with no zero-point, thermal or entropy terms and no spin–orbit coupling. They hold for this slab and coverage, and the slab's size wasn't varied for this case."], "reacting_bonds": {"mechanism_searched": "One H–Br bond parts. The halves were drawn towards open atoms of the surface, but are free to end anywhere, or to part further.", "site_and_mechanism": "with Br drawn to Co and H to Si", "bonds_to_break": ["Br82–H83"], "pairs_that_the_search_drew_together": ["Co64–Br82", "Si73–H83"]}, "outcome": "One saddle was found on the path.", "values": [{"quantity": "barrier", "definition": "The energy of the saddle less that of the path's start.", "eV": {"r²SCAN+rVV10": 0.09, "rev-vdW-DF2": 0.12, "RPBE": 0.28}, "agreement": "The slab's 2 methods with dispersion span 0.03 eV.", "zero_point_term_to_add_eV": {"r²SCAN+rVV10": -0.06}}, {"quantity": "saddle's energy from the gas", "definition": "The energy of the saddle less that of the reactants apart. It's negative where the saddle lies below the gas's level.", "eV": {"r²SCAN+rVV10": -0.15, "rev-vdW-DF2": -0.11, "RPBE": 0.3}, "agreement": "The slab's 2 methods with dispersion agree on the sign, and span 0.04 eV, or 27% of r²SCAN+rVV10's value. RPBE, without dispersion, has the opposite sign to r²SCAN+rVV10.", "zero_point_term_to_add_eV": {"r²SCAN+rVV10": -0.05}}, {"quantity": "reverse barrier", "definition": "The energy of the saddle less that of the path's end.", "eV": {"r²SCAN+rVV10": 1.81, "rev-vdW-DF2": 1.55, "RPBE": 1.45}, "agreement": "The slab's 2 methods with dispersion span 0.26 eV, or 14% of r²SCAN+rVV10's value.", "zero_point_term_to_add_eV": {"r²SCAN+rVV10": -0.1}}, {"quantity": "adsorption energy", "definition": "The energy of the path's start less that of the reactants apart. It's negative where the gas binds, before it reacts. Only places near the reacting sites were searched.", "eV": {"r²SCAN+rVV10": -0.23, "rev-vdW-DF2": -0.23, "RPBE": 0.02}, "agreement": "The slab's 2 methods with dispersion agree on the sign, and span 0.00 eV, or 0% of r²SCAN+rVV10's value.", "zero_point_term_to_add_eV": {"r²SCAN+rVV10": 0.01}}, {"quantity": "reaction energy", "definition": "The energy of the path's end less that of the reactants apart. It's negative where the step releases energy. The product is the minimum in which this path ends, and may not be the lowest.", "eV": {"r²SCAN+rVV10": -1.96, "rev-vdW-DF2": -1.66, "RPBE": -1.15}, "agreement": "The slab's 2 methods with dispersion agree on the sign, and span 0.30 eV, or 15% of r²SCAN+rVV10's value. RPBE, without dispersion, has the same sign as r²SCAN+rVV10.", "zero_point_term_to_add_eV": {"r²SCAN+rVV10": 0.05}}], "rate_constants": {"about": "log₁₀ of rates in s⁻¹ over one saddle at one site, by harmonic transition-state theory. Each takes its method's energies, and r²SCAN+rVV10's quantum vibrations of the atoms that the zero-point terms cover, with those under 50 cm⁻¹ raised to that. The spread is that of the methods with dispersion. It isn't the whole error, since tunnelling, other paths, anharmonic motion and the other atoms' entropy are left out. None is given where a barrier is too low for the theory, or from a molecule that the method binds by under 3kT. They haven't been checked against measurements, and aren't rates of growth or etching.", "tables": [{"of": "From the gas over the saddle. It's for a free site and an ideal gas at 1 Torr, and holds while adsorbed molecules mostly desorb again. None is given where they would mostly fill the site.", "rates": [{"celsius": 250, "log10_per_second": {"r²SCAN+rVV10": 4.7, "rev-vdW-DF2": 4.4, "RPBE": 0.4}, "spread_in_decades": 0.3}, {"celsius": 600, "log10_per_second": {"r²SCAN+rVV10": 4.2, "rev-vdW-DF2": 4.0, "RPBE": 1.6}, "spread_in_decades": 0.2}]}, {"of": "From the path's start over the saddle. The molecule can desorb instead, so this doesn't rank gases by how readily they react.", "rates": [{"celsius": 25, "log10_per_second": {"r²SCAN+rVV10": null, "rev-vdW-DF2": 11.2, "RPBE": null}}, {"celsius": 250, "log10_per_second": {"r²SCAN+rVV10": null, "rev-vdW-DF2": 11.6, "RPBE": null}}]}, {"of": "Backwards from the path's end over the saddle.", "rates": [{"celsius": 25, "log10_per_second": {"r²SCAN+rVV10": -15.9, "rev-vdW-DF2": -11.4, "RPBE": -9.7}, "spread_in_decades": 4.5}, {"celsius": 250, "log10_per_second": {"r²SCAN+rVV10": -3.1, "rev-vdW-DF2": -0.6, "RPBE": 0.4}, "spread_in_decades": 2.5}, {"celsius": 600, "log10_per_second": {"r²SCAN+rVV10": 3.7, "rev-vdW-DF2": 5.2, "RPBE": 5.8}, "spread_in_decades": 1.5}]}]}, "notes": ["A separate search over sites and conformers found no product of this equation alone that lies more than 0.05 eV below this path's."], "states": {"about": "All of these are r²SCAN+rVV10's, unless a key names another method. An atom's number is its place in the cell, and a bonded neighbour is any atom within about 1.3 times the sum of the covalent radii, which at a saddle can be a mere contact. Energies count from the surface before the step, with any arriving gas far away. An imaginary wavenumber is from DFT's curvature along a direction that the optimiser's model gave, so its size is a lower limit. Stiff vibrations are the harmonic ones above 1300 cm⁻¹, of the atoms around the reacting bonds alone. Bader's charges are left out where their basins were doubtful, and on a slab with covalent bonds between like atoms, where their signs can mislead. Löwdin's are on another scale, and are too positive by the electrons that their orbitals miss, as their mean shows. Where a molecule has no bound empty level, its LUMO is a state of its box. A d band's centre is taken from 10 eV below the Fermi level to 5 eV above. The dipole is the whole cell's, and is positive where its positive end is on top.", "in_order": [{"state": "the surface before the step", "is": "a minimum", "bonded_neighbours_Å": {"Co64": "Si75 2.26, Si81 2.27, Si73 2.27, Si48 2.30, Si61 2.30, Si63 2.31, Si55 2.31", "Si73": "Co65 2.26, Co68 2.26, Co64 2.27, Si56 2.60, Si61 2.60, Si55 2.61"}, "loewdin_charges_e": {"Co64": 0.38, "Si73": -0.08, "mean of all atoms": 0.12}, "work_function_eV": 5.33, "d_band_centres_from_the_fermi_level_eV": {"Co64": -1.5}, "dipole_e_Å": -0.06}, {"state": "the arriving gas", "is": "a molecule of HBr", "lengths_Å": {"Br82–H83": 1.42}, "stiff_vibrations_per_cm": [2637], "bonded_neighbours_Å": {"Br82": "H83 1.42", "H83": "Br82 1.42"}, "loewdin_charges_e": {"Br82": -0.14, "H83": 0.22, "mean of all atoms": 0.04}, "homo_lumo_gap_eV": {"r²SCAN+rVV10": 6.8}}, {"state": "the path's start", "is": "a minimum", "energy_eV": -0.23, "lengths_Å": {"Br82–H83": 1.44, "Co64–Br82": 5.56, "Si73–H83": 2.91}, "stiff_vibrations_per_cm": [2311], "bonded_neighbours_Å": {"Co64": "Si73 2.26, Si75 2.26, Si81 2.27, Si48 2.30, Si61 2.31, Si55 2.31, Si63 2.31", "Si73": "Co65 2.26, Co64 2.26, Co68 2.27, Si61 2.60, Si56 2.60, Si55 2.61", "Br82": "H83 1.44", "H83": "Br82 1.44"}, "loewdin_charges_e": {"Co64": 0.38, "Si73": -0.07, "Br82": -0.15, "H83": 0.15, "mean of all atoms": 0.11}, "work_function_eV": 5.65, "dipole_e_Å": -0.26}, {"state": "the saddle", "is": "a saddle", "energy_eV": -0.15, "lengths_Å": {"Br82–H83": 1.55, "Co64–Br82": 4.34, "Si73–H83": 2.4}, "imaginary_wavenumber_per_cm": 186, "bonded_neighbours_Å": {"Co64": "Si73 2.24, Si75 2.27, Si81 2.27, Si48 2.29, Si55 2.30, Si63 2.31, Si61 2.31", "Si73": "Co65 2.24, Co64 2.24, Co68 2.29, Si61 2.58, Si56 2.58, Si55 2.59, Br82 2.89", "Br82": "H83 1.55, Si73 2.89", "H83": "Br82 1.55"}, "loewdin_charges_e": {"Co64": 0.37, "Si73": 0.03, "Br82": -0.09, "H83": 0.12, "mean of all atoms": 0.11}, "work_function_eV": 5.35, "dipole_e_Å": -0.08}, {"state": "the path's end", "is": "a minimum", "energy_eV": -1.96, "lengths_Å": {"Br82–H83": 2.87, "Co64–Br82": 4.0, "Si73–H83": 1.78}, "stiff_vibrations_per_cm": [1769], "bonded_neighbours_Å": {"Co64": "Si73 2.20, Si75 2.27, Si81 2.29, Si48 2.29, Si61 2.31, Si63 2.31, Si55 2.31", "Si73": "H83 1.78, Co64 2.20, Co68 2.23, Co65 2.31, Br82 2.39, Si55 2.60, Si61 2.61, Si56 2.64", "Br82": "Si73 2.39, Co65 2.50", "H83": "Co68 1.55, Si73 1.78"}, "loewdin_charges_e": {"Co64": 0.37, "Si73": 0.16, "Br82": -0.1, "H83": -0.08, "mean of all atoms": 0.11}, "work_function_eV": 5.15, "dipole_e_Å": 0.06, "other_bonds_since_the_reactants": "Co65–Br82, Co68–H83 and Si73–Br82 formed"}]}, "structures": {"about": "Positions in Å of the reacting groups and the atoms that hold them, with the vacuum along +z. The minima and saddles are r²SCAN+rVV10's. The slab is periodic in its plane, so two bonded atoms may be printed a cell apart.", "the path's start": "Si48 0.01 6.50 10.64; Si55 1.89 7.58 12.14; Si56 0.01 10.83 12.14; Si61 -1.87 7.58 12.14; Si63 0.01 4.33 12.14; Co64 0.01 6.50 12.93; Co65 -1.87 9.75 12.93; Co68 1.89 9.75 12.93; Si73 0.00 8.66 13.58; Si75 1.88 5.41 13.59; Si81 -1.87 5.41 13.59; Br82 1.46 9.95 17.03; H83 1.71 9.85 15.62", "the saddle": "Si48 0.00 6.50 10.61; Si55 1.90 7.58 12.15; Si56 0.01 10.84 12.15; Si61 -1.89 7.57 12.13; Si63 0.01 4.32 12.13; Co64 0.01 6.50 12.90; Co65 -1.87 9.74 12.90; Co68 1.90 9.75 12.90; Si73 -0.02 8.65 13.52; Si75 1.88 5.41 13.58; Si81 -1.87 5.42 13.59; Br82 0.81 9.13 16.25; H83 1.61 9.59 15.01", "the path's end": "Si48 0.01 6.50 10.61; Si55 1.92 7.56 12.11; Si56 0.01 10.81 12.17; Si61 -1.88 7.58 12.15; Si63 0.00 4.33 12.12; Co64 0.02 6.51 12.89; Co65 -1.88 9.75 13.09; Co68 1.89 9.72 13.04; Si73 0.05 8.59 13.60; Si75 1.89 5.41 13.57; Si81 -1.87 5.40 13.57; Br82 -1.26 9.29 15.47; H83 1.43 9.32 14.47"}, "run_times": ["search for the step's paths with the learned potential PET-MAD and D3(BJ) (83 atoms): 631 s on 16 vCPUs (AMD EPYC).", "starts for a second search with the learned potential PET-MAD and D3(BJ) (83 atoms): 229 s on 8 vCPUs (AMD EPYC).", "searches for saddles and their ends with a learned potential, and not DFT (83 atoms): 20 s on one shared H100.", "r²SCAN+rVV10 relaxation, with the learned potential PET-MAD choosing the steps, 6 runs (81 to 83 atoms): 123 to 169 s each on 16 vCPUs (AMD EPYC 9755, Intel Xeon).", "r²SCAN+rVV10 single point, with a search for lower electronic states, 9 runs (81 to 83 atoms): 339 to 783 s each on 16 vCPUs (AMD EPYC, AMD EPYC 9755, Intel Xeon, Intel Xeon Platinum 8375C).", "r²SCAN+rVV10 relaxation of a molecule in the DFT code, with the learned potential PET-MAD choosing the steps (2 atoms): 11 s on 8 vCPUs (AMD EPYC).", "r²SCAN+rVV10 single point of a molecule in the DFT code, with a search for lower electronic states (2 atoms): 13 s on 8 vCPUs (AMD EPYC).", "r²SCAN+rVV10 search for saddles and their ends in the DFT code, with the learned potential PET-MAD choosing the steps (83 atoms): 1,658 s on 16 vCPUs (Intel Xeon).", "rev-vdW-DF2 single point of a molecule in the DFT code, with a search for lower electronic states (2 atoms): 11 s on 8 vCPUs (AMD EPYC).", "RPBE single point of a molecule in the DFT code, with a search for lower electronic states (2 atoms): 6 s on 8 vCPUs (AMD EPYC).", "rev-vdW-DF2 single point, with a search for lower electronic states (81 atoms): 160 s on 16 vCPUs (AMD EPYC).", "RPBE single point, with a search for lower electronic states (81 atoms): 210 s on 16 vCPUs (Intel Xeon).", "rev-vdW-DF2 single points on 3 structures in the DFT code, with a search for lower electronic states (83 atoms): 433 s on 16 vCPUs (AMD EPYC).", "RPBE single points on 3 structures in the DFT code, with a search for lower electronic states (83 atoms): 918 s on 16 vCPUs (Intel Xeon).", "r²SCAN+rVV10 force constants by finite differences in the DFT code, 4 runs (81 to 83 atoms): 793 to 2,262 s each on 16 vCPUs (AMD EPYC, Intel Xeon).", "r²SCAN+rVV10 force constants by finite differences in the DFT code (2 atoms): 19 s on 8 vCPUs (AMD EPYC)."]}